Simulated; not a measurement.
{"formula": "HgCl2", "space_group": "Pnma", "property": "relaxed structure and ground state", "method": {"name": "SCAN", "program": "VASP 6.6.1", "in_general": "The crystal is relaxed with density functional theory in VASP, a plane-wave PAW code, using SCAN, a meta-GGA functional, with spin. DFT starts from a learned potential's guess (PET-MAD or PET-OMat) where that lies near the starting structure, and from the starting structure too where the guess goes far. A few collinear magnetic orders are tried wherever a moment survives, and the relaxation keeps the starting symmetry unless such an order lowers it. All this is at 0 K, for perfectly ordered crystals, without zero-point energy, spin–orbit coupling, a Hubbard U or long-range dispersion forces. VASP gives the energies, forces and stresses, and our own optimiser moves the atoms and the cell, with the stress corrected for the finite cutoff."}, "structure": {"cell": {"a": 12.772, "b": 6.032, "c": 4.341}, "sites": [["Hg", "4c", 0.1279, 0.25, 0.0532], ["Cl", "4c", 0.2693, 0.25, 0.377], ["Cl", "4c", 0.4899, 0.25, 0.7825]], "relaxed_in": "SCAN", "starting_structure": "a measured one from the Crystallography Open Database", "before_relaxation": {"space_group": "Pnma", "cell": {"a": 12.735, "b": 5.963, "c": 4.325}, "sites": [["Hg", "4c", 0.126, 0.25, 0.05], ["Cl", "4c", 0.255, 0.25, 0.406], ["Cl", "4c", 0.496, 0.25, 0.806]]}}, "values": {"volume_Å3_per_atom": 27.87, "density_g_per_cm3": 5.39, "formation_energy_eV_per_atom": -0.761, "band_gap_eV": 3.27, "least_direct_gap_eV": 3.27, "magnetic_order": "none"}, "measured": ["Measured at an unlisted temperature: a = 12.735 Å, b = 5.963 Å and c = 4.325 Å (Wyckoff, Crystal Structures, volume 1, 1963; COD 9009212). The relaxed volume is 1.8% larger. In the measured cell, the relaxed fractional coordinates put every atom within 0.23 Å of its measured place."], "notes_on_the_results": {"notes": ["Relaxed HgCl₂: space group Pnma, 12 atoms in the primitive cell, 27.87 Å³ per atom, 5.39 g/cm³", "Neighbours: Hg has 2 Cl at 2.29 Å (178° apart) [4 more Cl at 3.38 to 3.45 Å]. Cl1 has 1 Hg at 2.29 Å. Cl2 has 1 Hg at 2.29 Å.", "The strongest bonds, judged by their lengths, form separate HgCl₂ groups, and the shortest contact between those is Cl–Cl at 3.32 Å.", "DFT ends in this structure both from the starting structure and from a learned potential's guess.", "Formation energy: −0.761 eV per atom, from simple cubic Hg (space group Pm-3m; SCAN puts this form 1 meV per atom lower than α-Hg) and Cl₂ molecules.", "Magnetism: no moments survive from a start with parallel spins.", "Band gap (SCAN): 3.27 eV, direct, at Γ."]}, "run_times": {"this_calculation": ["VASP, SCAN single point, 2 runs (12 atoms, spin-polarised, light settings): 3.7 min (12 k-points) and 4.4 min (18 k-points) on 4 vCPUs (AMD EPYC).", "The learned potential PET-OMat, finite-difference Hessian to precondition DFT's relaxation, 3 runs (12 atoms): 10 to 12 s each on 4 vCPUs, summing to 33 s.", "VASP, SCAN relaxation, 2 runs (12 atoms, 12 k-points): 21 min (10 steps) and 34 min (18 steps) on 4 vCPUs (AMD EPYC).", "VASP, SCAN relaxation (12 atoms, 64 k-points, 6 steps): 22 min on 16 vCPUs (Intel Xeon).", "VASP, SCAN single point with band energies (12 atoms, 30 k-points, bands at 76 k-points): 4.9 min on 16 vCPUs (Intel Xeon).", "Together these used 11 vCPU-hours."]}}